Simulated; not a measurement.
{"formula": "NdOs4P12", "space_group": "Im-3", "property": "relaxed structure and formation energy", "method": {"name": "r²SCAN", "program": "our DFT code", "known_error": "On compounds of trivalent lanthanides with 4f in the core in our tests, it missed measured volumes by 1.5% and five formation enthalpies by 0.1 eV per atom on average. Its competing phases and elements may have used one too. Put on one zero, their energies agreed within 0.13 meV per atom in nine of ten, but about one magnetic run in fifty ended in another state."}, "notes": ["A learned potential took the relaxation's first steps, and DFT finished it. No distortion of lower symmetry was looked for, except any that an order of spins or orbitals brings, so the crystal may be unstable against one.", "The values with spin–orbit coupling rest on a further run, with no atom moved. All the others leave it out. The coupling's change in the states at the Fermi level is from a coarse mesh of k-points, which in our tests left it up to 0.06 per eV per atom off.", "The hull is built from a list of measured and predicted phases of these elements, in the same method. Most of those were relaxed by a learned potential and then loosely by DFT, which in a few left the potential's cell as it was.", "The states at the Fermi level are averaged over about 0.1 eV.", "The formation energy is relative to double hcp Nd, hcp Os and black P (measured enthalpies usually start from red P or else from white P, which lies higher).", "Our list of phases has no other structure of this formula, so none was compared.", "Nd is calculated as trivalent, with its 4f electrons held in the core, so their moment and levels are left out. Its PAW file is pslibrary's, regenerated with an added f projector that was set by agreement with VASP.", "Holding 4f in the core leaves false steps in formation energy from one lanthanide to the next. The energy above the hull mostly cancels these steps. A frozen 4f shell overstates the lanthanides' contraction.", "Its values with spin–orbit coupling are our DFT code's without it, plus the changes that VASP finds in r²SCAN, since our DFT code can't add it with our PAW files that hold 4f electrons in the core."], "values": {"formation_energy_eV_per_atom": -0.683, "energy_above_hull_meV_per_atom": 15, "band_gap_eV": 0.0, "states_at_fermi_level_per_eV_per_atom": 0.28, "unenhanced_sommerfeld_coefficient_mJ_per_K2_per_mol_of_atoms": 0.65, "density_g_per_cm3": 7.98, "volume_Å3_per_atom": 15.63, "magnetic_order_without_4f_moments": "none", "formation_energy_with_spin_orbit_eV_per_atom": -0.674, "band_gap_with_spin_orbit_eV": 0.0, "states_at_fermi_level_with_spin_orbit_per_eV_per_atom": 0.29, "dimensions_of_bonding": 3, "is_polar": false, "nearest_neighbours_Å": {"P–P": 2.32, "Os–P": 2.37, "Nd–P": 3.12}, "neighbours": {"Nd": "12 P at 3.12 Å and 8 Os at 3.51 Å", "Os": "6 P at 2.37 Å and 2 Nd at 3.51 Å [OsP₆ octahedron, angles 82 to 98°]", "P": "2 P at 2.32 Å, 2 Os at 2.37 Å and 1 Nd at 3.12 Å"}, "lowest_mixture_of_other_formulas": [{"formula": "OsP3", "space_group": "P-1", "share_of_atoms": 0.706, "formation_energy_eV_per_atom": -0.538, "structure_is_by_analogy": true}, {"formula": "OsP2", "space_group": "Pnnm", "share_of_atoms": 0.176, "formation_energy_eV_per_atom": -0.607, "structure_is_from": "the Materials Project"}, {"formula": "NdP", "space_group": "Fm-3m", "share_of_atoms": 0.118, "formation_energy_eV_per_atom": -1.793, "structure_is_from": "the Materials Project"}], "energy_above_that_mixture_meV_per_atom": 15}, "structure": {"cell": {"a": 8.099}, "sites": [["Nd", "2a", 0, 0, 0], ["Os", "8c", 0.25, 0.25, 0.25], ["P", "24g", 0, 0.1431, 0.357]], "relaxed_in": "r²SCAN", "before_relaxation": {"source": "a calculated one from the Materials Project", "space_group": "Im-3", "cell": {"a": 8.094}, "sites": [["Nd", "2a", 0, 0, 0], ["Os", "8c", 0.25, 0.25, 0.25], ["P", "24g", 0, 0.1429, 0.3572]]}}, "notes_on_the_results": {"notes": ["Through its 12 P, Nd shares faces with 8 Os. Through its 6 P, Os shares faces with 2 Nd, and corners with 6 Os (Os–P–Os 118°).", "The relaxed crystal is itself among the listed phases, one from the Materials Project, and the Materials Project or the COD lists a sample in its space group.", "No moments survive from a start with parallel spins."]}, "run_times": {"relaxation_and_ground_state": ["The learned potential PET-OMat, first guess at the structure, which DFT may not use (17 atoms): 12 s on 4 vCPUs (AMD EPYC).", "Our DFT code, r²SCAN single point, 4 runs (17 atoms): from 7 s (5×5×5 k-mesh, light settings) to 12 s (7×7×7 k-mesh) on 4 vCPUs (AMD EPYC), summing to 40 s.", "Our DFT code, r²SCAN relaxation (17 atoms, 6×6×6 k-mesh, 5 steps): 8 s on 16 vCPUs (AMD EPYC).", "Our DFT code, r²SCAN single point with band energies (17 atoms, 6×6×6 k-mesh, bands at 57 k-points): 10 s on 16 vCPUs (AMD EPYC)."]}}